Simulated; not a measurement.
{"formula": "CaAg4Au4", "space_group": "I4/mmm", "property": "plasma frequency and Fermi velocity", "method": {"name": "r²SCAN", "program": "The DFT code and BoltzTraP2 26.3.1", "known_error": "In our tests on 28 metals, its plasma frequencies missed the measured ones by 13% in the median and were mostly too high, most of all in the magnets Fe and FeSn, at 1.7 and 2.6 times the measured."}, "notes": ["BoltzTraP2 interpolated the bands from 357 irreducible k-points. The sums over the Fermi surface are at 300 K, without spin–orbit coupling. The plasma frequency is Drude's, unscreened. All electrons are taken to have one mean free path λ, which isn't calculated. Correlations that make electrons heavier are left out."], "structure": {"cell": {"a": 8.831, "c": 4.245}, "sites": [["Ca", "2a", 0, 0, 0], ["Ag", "8i", 0.3392, 0, 0], ["Au", "8h", 0.33, 0.33, 0]], "relaxed_in": "r²SCAN", "starting_structure": "a calculated one from the Alexandria database"}, "values": {"plasma_frequency_eV": 6.07, "rms_fermi_velocity_1e5_m_per_s": 9.31, "resistivity_times_mean_free_path_1e-16_ohm_m2": 13.3, "lowest_plasma_frequency_eV": 5.53, "highest_plasma_frequency_eV": 6.33, "resistivity_times_mean_free_path_along_best_axis_1e-16_ohm_m2": 12.4, "resistivity_times_mean_free_path_along_worst_axis_1e-16_ohm_m2": 15.7}, "ground_state": {"method": "r²SCAN", "program": "dft", "energy_above_hull_meV_per_atom": 74, "magnetic_order": "none"}, "notes_on_the_results": {"notes": ["The plasma frequency is 6.33 eV in the ab plane and 5.53 along c, with a root mean square of 6.07. On their own k-mesh, these sums have 0.30 states per eV and atom at the Fermi level.", "The resistivity times λ is 12.4 × 10⁻¹⁶ Ω m² in the ab plane and 15.7 along c, with a harmonic mean of 13.3."]}, "run_times": {"this_property": ["r²SCAN single point with band energies (9 atoms, 320 k-points, bands at 78 k-points): 29 s on 4 vCPUs (Intel Xeon).", "r²SCAN single point with band energies, 4 runs (9 atoms, 320 k-points): from 6 s (bands at 134 k-points) to 14 s (bands at 357 k-points) on 16 vCPUs, summing to 43 s.", "BoltzTraP2, band interpolation and Boltzmann transport, 3 runs (9 atoms, 5 bands): from 10 s (134 irreducible k-points) to 12 s (78 irreducible k-points) on 4 vCPUs (AMD EPYC), summing to 32 s.", "Together these used 16 vCPU-minutes."]}}